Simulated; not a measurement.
{"formula": "K5USe5", "space_group": "C2/m", "property": "altermagnetism and spin splitting", "method": {"name": "r²SCAN+rVV10", "program": "dft", "known_error": "Its classing of a given order agreed with a second analysis for all 137 antiferromagnets in our tests, so it is as sure as the calculated order and structure."}, "notes": ["The values leave out spin–orbit coupling.", "The remaining notes are on the crystal's structure and ground state.", "A partly filled 5f shell has several states in r²SCAN, and a calculation can end in one that is up to 0.1 eV per atom above the lowest, with another gap and another ranking of the magnetic orders.", "The moments on uranium are the spins alone, without the orbital moment, which opposes the spin and is usually as large or larger. The real moments on uranium, and their order, may be quite different, or they may vanish.", "r²SCAN puts the filled 5f levels of uranium too high and the empty ones too low, so the real gap may be much wider than r²SCAN's.", "With spin–orbit coupling a gap in r²SCAN+rVV10 is usually too narrow, so it needn't be nearer the real one than the gap without.", "r²SCAN+rVV10 can choose the wrong magnetic order, or give one to a crystal that really has none."], "caution": "The crystal's structure or ground state is in some doubt; see the notes after the results.", "structure": {"cell": {"a": 14.882, "b": 6.091, "c": 8.825, "beta": 109.22}, "sites": [["K", "2a", 0, 0, 0], ["K", "4i", 0.3034, 0, 0.184], ["K", "4i", 0.3251, 0, 0.6546], ["U", "2c", 0, 0, 0.5], ["Se", "2d", 0, 0.5, 0.5], ["Se", "4i", 0.1341, 0, 0.3529], ["Se", "4i", 0.1419, 0, 0.7955]], "relaxed_in": "r²SCAN+rVV10", "starting_structure": "a calculated one from the Alexandria database"}, "values": {"is_altermagnet": false, "largest_spin_moment_within_a_sphere_μB": 1.37}, "ground_state": {"method": "r²SCAN+rVV10", "program": "dft", "energy_above_hull_meV_per_atom": 47, "magnetic_order": "antiferromagnetic"}, "notes_on_the_results": {"notes": ["In the calculated order, spins are opposed in all of the U–U pairs at 6.09 Å and in half at 8.04 Å. The real crystal's pattern can be another.", "It isn't an altermagnet, since a translation takes one spin's atoms to the other's, which makes the two spins' bands the same at every k-point. None of the orders that were searched is one.", "The remaining notes are on the crystal's structure and ground state.", "The ground state's band edges weren't searched for again with spin–orbit coupling, so its gap with that may be too wide."]}}